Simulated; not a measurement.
{"formula": "LaAlSe3", "space_group": "C2/m", "property": "Bader charges", "method": {"name": "r²SCAN+rVV10, with Bader's analysis of the density", "program": "our DFT code", "known_error": "In our tests on over 100 crystals, our DFT code's and VASP's mean charges of an element differed by 0.01 e in the median, and by about 0.3 e at most, in perchlorates, where our DFT code's match a calculation with all the electrons."}, "notes": ["Sites are numbered by element in the order of the structure's list, and are given only where an element's atoms differ by 0.05 e or more.", "A Bader charge is not an oxidation state: in a salt it's usually smaller, and in an alloy it also counts how the atoms share the space.", "Our own script averages the atoms' charges, and gives any maximum of the density on a bond between two like atoms of a non-metal or metalloid to those atoms.", "The remaining notes are on the crystal's structure and ground state.", "The gap in r²SCAN+rVV10 is typically 20 to 30% too narrow, by our tests."], "structure": {"cell": {"a": 12.693, "b": 9.212, "c": 4.483, "beta": 90.7}, "sites": [["La", "4i", 0.2293, 0, 0.755], ["Al", "4g", 0, 0.3173, 0], ["Se", "4i", 0.3974, 0, 0.2526], ["Se", "8j", 0.1376, 0.1969, 0.2521]], "relaxed_in": "r²SCAN+rVV10", "starting_structure": "a calculated one from the Alexandria database"}, "values": {"mean_charges_e": {"La": 1.89, "Al": 2.23, "Se": -1.37}, "charges_of_unlike_sites_e": {"Se1": -1.41, "Se2": -1.36}, "mean_basin_volumes_Å3": {"La": 22.4, "Al": 6.2, "Se": 34.1}}, "ground_state": {"method": "r²SCAN+rVV10", "program": "our DFT code", "energy_above_hull_meV_per_atom": 61, "magnetic_order": "none"}, "run_times": {"this_property": ["Our DFT code, r²SCAN+rVV10 single point with Bader charges (10 atoms, 144 k-points): 28 s on 4 vCPUs (AMD EPYC)."]}}